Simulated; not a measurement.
{"formula": "NaBa2Ag2", "space_group": "P4/mbm", "property": "electric field gradients and quadrupole couplings", "method": {"name": "r²SCAN", "program": "dft", "known_error": "In our tests on 74 crystals, 83 quadrupole couplings of various elements lay typically 10% from the measured ones, and within 25% four times in five, though small ones can be far off."}, "notes": ["The gradients are for atoms at rest. Vzz is the tensor's principal value of largest size. A coupling is the size of eQVzz/h, for the isotope's tabulated quadrupole moment Q (Stone, IAEA, INDC(NDS)-0833, 2021)."], "caution": "Some of these results are doubtful; see the notes after them.", "structure": {"cell": {"a": 8.917, "c": 4.571}, "sites": [["Na", "2a", 0, 0, 0], ["Ba", "4h", 0.1739, 0.6739, 0.5], ["Ag", "4g", 0.3848, 0.8848, 0]], "relaxed_in": "r²SCAN", "starting_structure": "a calculated one from the Open Quantum Materials Database"}, "values": {"sites": {"Na": {"Vzz_1e21_V_per_m2": 0.36, "asymmetry": 0.0, "Vzz_axis": "along c", "isotope": "23Na", "quadrupole_coupling_size_MHz": 0.902, "highest_NQR_line_MHz": 0.451}, "Ba": {"Vzz_1e21_V_per_m2": 4.25, "asymmetry": 0.06, "isotope": "137Ba", "quadrupole_coupling_size_MHz": 24.3, "highest_NQR_line_MHz": 12.1}, "Ag": {"Vzz_1e21_V_per_m2": 4.24, "asymmetry": 0.81}}}, "ground_state": {"method": "r²SCAN", "program": "dft", "energy_above_hull_meV_per_atom": 1, "magnetic_order": "none"}, "notes_on_the_results": {"notes": ["At Ba and Ag, a coarser mesh of k-points may change the gradient by up to a quarter, or by 0.04 × 10²¹ V/m² where it is small.", "Where the asymmetry is near 1, Vzz's sign and axis say little."]}, "run_times": {"this_property": ["r²SCAN single point with electric field gradients, 2 runs (10 atoms): 23 s (504 k-points) and 28 s (1,078 k-points) on 16 vCPUs (Intel Xeon)."]}}